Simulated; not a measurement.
{"film": "amorphous In–Ga–Zn oxide (In:Ga:Zn = 1:1:4)", "defect": "one or two trapped holes", "series": "Trapped holes in amorphous In–Ga–Zn oxide (In:Ga:Zn = 1:1:4), from site to site", "method": "Plane-wave PAW DFT in our DFT code, at the one k-point (¼, ¼, ¼) and at the film's own fixed lattice. r²SCAN found the structures, with the middle of a smooth cutoff at 330 eV in the searches and then at 540 eV. HSE06, DD-PBE0 and HISS are single points at those structures, at 510 eV. DD-PBE0 has 1/ε∞ = 0.272 of exact exchange, by the film's calculated ε∞, and HISS is a double range-separated hybrid. An even number of electrons was relaxed without spin, and then tested for a lower magnetic state in r²SCAN, but not in the hybrids. \"HSE06, relaxed\" is no single point, but has each structure converged again in HSE06. At each charge DFT relaxed starting structures about the site. Where a first round of those gave a form of the wanted sort, with an even number of electrons, a learned potential proposed more. The lowest form of that sort was taken, which needn't be the lowest in the cell. Where hops were searched, it then settled, step by step, into any lower minimum that it reaches with its charge kept, either over less than 0.2 eV or, if that minimum is no hop away, by a way no higher than its lowest hop. The film wasn't annealed about it. No atom comes or goes, and charge 0 is the perfect film. At +2 two O are bonded, as a peroxide. The first starts lay within about 3.5 Å of the chosen O, and were followed wherever they relaxed to. At +1 one hole is trapped, within 4.2 Å of the chosen O, and may lie on other atoms. A single hole counts as trapped if two atoms have at least 0.45 of its spin in r²SCAN, by Hirshfeld's moments. r²SCAN tends to spread a hole, and to distort the film too little about it. It may find none where a hybrid would, and the hybrids' single points may bind one too weakly. That, or a missed form, would make the correlation energy U too low. So a hole was also relaxed in HSE06 directly, with the metals pushed back from one O near the defect, and the spin set there. It began from r²SCAN's lowest minimum, or from the form with no hole, and r²SCAN's starts may include its result. In \"HSE06, relaxed\", levels and comparisons between sites take the lower of the two forms, unless that hole went over 4.2 Å away. Where it's over 0.1 eV the lower, those comparisons leave out the other methods' values that involve this charge, as a film's means always do. They leave out those values in every method where HSE06's hole didn't stay at the defect, and r²SCAN's lies over 0.2 eV above one that spread or went elsewhere. A formation energy has the Fermi level at the same method's conduction edge and has Kumagai and Oba's correction for a charge's images. A level (q/q′) is the Fermi level at which those charges' lowest forms tie. Unless they say otherwise, levels are counted from the same method's conduction edge in the perfect cell, with its atoms at rest, so a positive one is in the band. The valence edge is that cell's highest filled level, and a level under it means that the holes would rather be in the band. Two charges' forms may lie at different places, and what is calculated from both then includes the energy of that move. The edges are from a 2×2×2 mesh through Γ. Electrons that spread over more than a quarter of the atoms are the band's, and give no value. Atoms' charges and spins, lengths and harmonic wavenumbers are r²SCAN's, the last with all but the defect's own atoms held. A free energy adds the ideal gases, those atoms' modes and an O₂'s spin states, less the chosen O's three modes for each O of the film that those atoms include or replace, and no other change in the film's vibrations or edges. To see whether the glass itself had relaxed, each of r²SCAN's forms was undone and relaxed, which can miss a gain. A form one hop away wasn't, and may include one. It's the end of a hop that was recorded, and others may end lower. In, Ga and Zn count as bonded to O, F or N within 2.65, 2.35 and 2.5 Å, and to Cl within 0.35 more. Two anions are bonded within 2.1 Å, or 2.3 with Cl. A metal's count of O leaves out an added O₂. Its bond to O is broken or made if it passes that length by 0.15 Å on both sides. Coordinates are in Å from the middle of the defect's anions, or from the O that has most of a lone hole, as are a form's distances to the chosen site and to other forms. The film's change leaves out any atom that is added or taken out, with its bonds.", "film's_making": "The film is modelled by 6 cubic, periodic and stoichiometric cells of 156 atoms, with no surface and no hydrogen of their own. A learned potential cooled each from a melt, at 10 K/ps from 1,900 to 700 K, at no pressure. 2 more of this film's cells were dropped for beginning to crystallise. r²SCAN relaxed the cells to zero pressure, though a cube keeps a shear stress of about 1 GPa, and aged them: it put a vacancy (neutral, and +2) or a proton at each O, or a hydride beside each metal atom, relaxed, undid that and relaxed again, and kept any form that was over 0.04 eV lower with no O–O or metal–metal bond. A wider search can still find lower ones. A sputtered or ALD film isn't made so, and its structure may differ.", "known_errors": "At 30 sites of ten such defects in three compositions, r²SCAN's search was repeated with up to twice the starts and other random shakes. Of their 55 forms, 51 kept their energy within 0.05 eV. The other four differed by 0.3 to 0.5 eV (20 to 35% of r²SCAN's mean gap), two each way, so a search can miss a lower form. In cells four times as large, relaxed again in r²SCAN at the lower cutoff and with no new search, 55 formation energies moved by 0.13 eV, and 39 levels by 0.12 (root mean squares; both about 9% of that gap). Those of charged added O, of two holes and of two trapped electrons moved by up to 0.5. One lone hole spread further there. At the same structures, 16 r²SCAN levels differed in VASP by 0.04 eV, and 47 formation energies by 0.08 (root mean squares; 3 and 6% of that gap). From each method's conduction edge, 27 two-electron levels of added O, and of N, F or Cl in an O's place, lay on average 0.60 eV higher in r²SCAN than in the RPA with G₀W₀'s edge, and 0.42 higher in HSE06 (20 and 14% of G₀W₀'s gap). DD-PBE0's and HISS's differed from the RPA's by 2 and 4% of it (root mean squares).", "lab_check": "No energy or level of this defect in an amorphous film was compared with a measurement, so those and their trends with composition are unchecked. We found no sound measured energy of a peroxide of In, Ga or Zn. In crystals, the enthalpies of making Li₂O₂, SrO₂ and BaO₂ from their metals' oxides and O₂ were compared with measured ones, at 298 K and with r²SCAN's harmonic modes. HSE06's were too high by 0.29 eV for each added O (a root mean square; 49% of their size), which misses our bar of 0.2 eV, DD-PBE0's by 49%, HISS's by 41% and r²SCAN's by 27%. HSE06's changes between metals were off by 17% of the measured changes, within our bar of 50%. In crystalline β-Ga₂O₃ a spin resonance is put down to a hole that traps itself on one O, though that is disputed. r²SCAN's search found none there, which is a miss. HSE06's direct relaxation was added after that, and so doesn't count, but traps one, with its level 0.14 eV (3% of the gap) over the valence edge. HSE06's gap of amorphous InGaZnO₄ is 21% under measured ones, and DD-PBE0's and HISS's are 8 to 9% over.", "cell": {"atoms": "In12 Ga12 Zn48 O84", "side_Å": 12.49, "film's_density_g/cm³": 5.7}, "site": "cell 1, site 96, an O that was chosen for having the largest share of its cell's highest filled level in r²SCAN", "that_O_in_the_perfect_film": {"its_metals_(and_how_many_O_each_has)": "Zn at 1.86 Å (4 O), Zn at 1.89 Å (5 O), In at 1.97 Å (5 O)", "Bader_charge_e": -1.27, "electron's_potential_energy_over_the_mean_at_O_eV": 0.82, "atoms_within_3.5_Å_of_it_xyz": "O 0.00 0.00 0.00; Zn -0.90 1.60 -0.31; Zn -0.03 -1.36 -1.32; In 0.20 -0.94 1.72; O 2.06 -0.44 -1.90; O -1.65 -2.29 -0.52; O 0.67 2.39 -1.46; O -0.41 0.04 -2.86; O -2.66 0.90 -0.96; Ga 1.16 0.98 -2.55; O 1.39 -2.58 0.73; O 1.86 0.09 2.52; O -0.94 2.83 1.12; Zn -2.97 -1.02 -0.83; O -0.68 0.24 3.41"}, "cell's_gap_eV": {"r²SCAN": 1.2, "HSE06": 2.38, "DD-PBE0": 3.29, "HISS": 3.28, "HSE06, relaxed": 2.43}, "calculated_static_permittivity_in_the_correction": 12.2, "charges": [{"charge": "+2", "starting_structures": "45, of which 2 shared their charge with a band, or had no bond to hold it", "it_is": "a peroxide ion", "bonds": ["O–O at 1.498 Å"], "its_anions": [{"atom": "O", "its_metals_(and_how_many_O_each_has)": "Ga at 1.91 Å (4 O), Zn at 2.04 Å (4 O)", "Bader_charge_e": -0.74}, {"atom": "O", "its_metals_(and_how_many_O_each_has)": "Zn at 2.13 Å (4 O), Zn at 2.21 Å (4 O), In at 2.25 Å (5 O)", "Bader_charge_e": -0.69}], "from_the_chosen_site_Å": 4.92, "film's_change": {"furthest_move": "O by 1.23 Å", "move_over_0.5_Å": "1 O and 1 In", "bonds_broken": "1 In–O"}, "atoms_within_3.5_Å_xyz": "O 0.26 -0.51 0.49; O -0.26 0.51 -0.49; Zn -2.24 0.21 0.24; Ga 0.21 -2.38 0.11; In 1.62 1.72 -0.82; Zn 1.49 -0.01 2.03; Zn -0.41 0.03 -2.64; O -2.28 -1.17 1.60; O 2.09 1.75 1.32; O 1.76 -2.56 -0.88; O -2.99 -0.79 -1.25; O 3.19 0.39 -1.13; O 1.19 1.09 -3.00; O -0.79 -1.78 -2.84; O -1.29 -3.21 -0.48", "its_own_atoms'_wavenumbers_cm⁻¹": [835, 524, 365, 279, 253, 171], "formation_energy_eV": {"r²SCAN": 3.68, "HSE06": 4.06, "DD-PBE0": 4.85, "HISS": 4.94, "HSE06, relaxed": 4.09}, "of_which_the_images'_correction_in_r²SCAN_eV": 0.52}, {"charge": "+1", "starting_structures": "12, of which 12 spread the hole over many atoms", "no_form_in_r²SCAN": "r²SCAN found none here.", "the_hole_as_it_relaxed_in_HSE06_directly,_with_that_method's_lengths_and_spins": {"atoms_with_at_least_0.1_of_the_hole's_spin": [{"atom": "O", "its_metals_(and_how_many_O_each_has)": "Zn at 1.96 Å (4 O), Zn at 1.99 Å (5 O), In at 2.07 Å (5 O)", "spin": 0.77}], "from_the_chosen_site_Å": 0.13, "from_the_other_charges'_forms_Å": {"+2": 4.9}, "film's_change": {"furthest_move": "O by 0.14 Å"}, "formation_energy_eV": {"HSE06, relaxed": 2.21}}}], "levels_from_the_conduction_edge_eV": {"(+2/0)": {"r²SCAN": -1.84, "HSE06": -2.03, "DD-PBE0": -2.43, "HISS": -2.47, "HSE06, relaxed": -2.04}, "(+2/+1)": {"HSE06, relaxed": -1.88}, "(+1/0)": {"HSE06, relaxed": -2.21}}, "those_levels_over_the_valence_edge_eV": {"(+2/0)": {"r²SCAN": -0.64, "HSE06": 0.35, "DD-PBE0": 0.86, "HISS": 0.81, "HSE06, relaxed": 0.38}, "(+2/+1)": {"HSE06, relaxed": 0.55}, "(+1/0)": {"HSE06, relaxed": 0.22}}, "correlation_energy_U,_the_second_electron's_level_less_the_first's_eV": {"HSE06, relaxed": -0.33}, "notes": ["In r²SCAN the level (+2/0) is under the valence edge, so that charge's holes would rather be in the band."], "note_on_the_runs": "A run of rough relaxations has up to four, with the time of all and the steps of the longest.", "run_times": ["rough r²SCAN relaxations of a search, in our DFT code, 25 runs (156 atoms): 190 to 1,641 s each on 4 vCPUs (AMD EPYC, Intel Xeon).", "relaxations with a learned potential, and not DFT (156 atoms): 8 s on one shared H100.", "r²SCAN relaxation and single point, in our DFT code (156 atoms): 398 s on 8 vCPUs (Intel Xeon).", "single points in HSE06, DD-PBE0, HISS, with the search for lower states, in our DFT code (156 atoms): 40 s on one H100.", "HSE06 relaxation and single point, in our DFT code, 2 runs (156 atoms): 22 to 55 s each on one H100.", "r²SCAN force constants by finite differences, in our DFT code, 2 runs (156 atoms): 165 to 499 s each on 8 vCPUs (AMD EPYC, Intel Xeon).", "r²SCAN relaxation and single point, in our DFT code (156 atoms): 15 s on one H200.", "rough r²SCAN relaxations of a search, in our DFT code (156 atoms): 11 s on one H200.", "single points in HSE06, DD-PBE0, HISS, with the search for lower states, in our DFT code (156 atoms): 35 s on one H200.", "HSE06 relaxation and single point, in our DFT code (156 atoms): 19 s on one H200.", "single points in r²SCAN, HSE06, DD-PBE0, HISS, with the search for lower states, in our DFT code (156 atoms): 98 s on one H200.", "single points in HSE06, with the search for lower states, in our DFT code (156 atoms): 32 s on one H200."]}